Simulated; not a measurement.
{"formula": "RuAsTe", "space_group": "P2_1/c", "property": "point defect", "of": {"defect": "Te vacancy"}, "method": {"name": "DD-RSH-CAM supercell at one k-point, with the atoms held where r²SCAN left them after a search in PBEsol, and corrected for its size", "program": "VASP 6.6.1, with our DFT code for the band gap and the permittivities, our DFT code for the step to the valence-band top, and pydefect 0.10.1 for the correction", "known_error": "Seven anion vacancies' levels were 0.2 eV from measured ones on average. Any check of this hybrid's levels against measurement, here or in the notes, used r²SCAN's step from the supercell's highest filled level to the valence-band top. None was repeated with the hybrid's own step, which is used here. That step is calculated in our DFT code, and is taken to be the same in VASP."}, "notes": ["Charges from +2 to −4 were calculated, in a supercell of 48 atoms whose images lie 9.5 Å apart. There, at one mean-value k-point, away from Γ, VASP relaxed 22 defect structures with PBEsol, and then, with r²SCAN, the best at each charge that the defect held. A relaxation stops, often at its first step in the second functional, once it is predicted to gain under 4 meV more in the first or 8 meV in the second, and that gain is counted. One that runs out of steps may have up to 50 meV left. The size correction (after Kumagai and Oba) uses a static permittivity of 23 to 28 by axis.", "Each charge's spin was chosen at a k-point that splits degenerate levels, and in PBEsol unless another came close there, so a higher one may be the true one."], "caution": "Some of these results are doubtful; see the notes after them.", "structure": {"cell": {"a": 6.396, "b": 6.327, "c": 6.439, "beta": 113.39}, "sites": [["Ru", "4e", 0.215, 0.009, 0.2056], ["As", "4e", 0.1462, 0.1436, 0.8309], ["Te", "4e", 0.344, 0.6247, 0.134]], "relaxed_in": "r²SCAN", "starting_structure": "a calculated one from the Materials Project"}, "values": {"host_band_gap_eV": 1.56, "stable_charges": [2, 1, 0, -1, -2], "further_charges_may_be_stable": true, "transition_levels": [{"charges": "+2/+1", "above_valence_band_eV": 0.44, "below_conduction_band_eV": 1.12}, {"charges": "+1/0", "above_valence_band_eV": 0.7, "below_conduction_band_eV": 0.86}, {"charges": "0/-1", "above_valence_band_eV": 0.98, "below_conduction_band_eV": 0.58}, {"charges": "-1/-2", "above_valence_band_eV": null, "below_conduction_band_eV": null}]}, "ground_state": {"method": "r²SCAN", "program": "our DFT code", "energy_above_hull_meV_per_atom": 0, "magnetic_order": "none"}, "notes_on_the_results": {"notes": ["VASP then ran DD-RSH-CAM on seven of the defect's structures and on the perfect cell, with the atoms held. Those are the states that were stable in r²SCAN or might become so, and the hybrid hasn't tested any other charge. The valence-band top is the perfect cell's highest level, moved by DD-RSH-CAM's own step from its k-point to the true top, and the gap of 1.6 eV is DD-RSH-CAM's by our DFT code. These values leave out spin–orbit coupling, which narrows the ground state's gap by 0.04 eV. The step from the perfect cell's highest filled level to the valence-band top is 0.16 eV, by two DD-RSH-CAM runs in our DFT code on r²SCAN's structures: the perfect supercell at its one k-point, and the crystal's own cell on a k-mesh. Having only one k-point shifts that level, usually downwards through the exact exchange, and counting the step from it cancels that error. DD-RSH-CAM's share of exact exchange falls from 100% at short range to 6% at long range, which is the inverse of the crystal's electronic permittivity, and is half way between at 0.3 Å. Where a band edge is made of d levels whose shell isn't full, DD-RSH-CAM's gap can be far too wide: by 1 to 3 eV in the monoxides from MnO to NiO (Liu et al., 2020, J. Phys.: Condens. Matter 32, 015502). In our tests it is 0.7 eV too wide in TiO₂, whose shell is empty, and in LiCoO₂, whose cobalt has no moment, it is 6.5 eV where HSE06 gives 4.2.", "A carrier is widely spread in the hybrid. In so small a cell its exchange with itself and the size correction then make its level too deep, so that isn't settled.", "A charge of −3 isn't counted, since its last carriers are probably the band's own, which only so small a cell holds near the defect.", "As the Fermi level rises through the gap, the defect's charge seems to go from +2 to +1, then 0, then −1, then −2, then −3. (+2/+1) lies 0.44 eV above the valence-band top and 1.12 eV below the conduction-band bottom. (+1/0) lies 0.70 eV above the valence-band top and 0.86 eV below the conduction-band bottom. (0/−1) lies 0.98 eV above the valence-band top and 0.58 eV below the conduction-band bottom. (−1/−2) isn't settled, and came out 1.14 eV above the valence-band top and 0.42 eV below the conduction-band bottom. (−2/−3) isn't settled, and came out 1.45 eV above the valence-band top and 0.11 eV below the conduction-band bottom.", "Counting from the valence-band top, the study from r²SCAN's energies, in HSE06's gap of 1.6 eV, has (+2/+1) at 0.55 eV; (+1/0) at 0.77 eV; (0/−2) at 1.34 eV. That puts (+2/+1) 1.09 eV, (+1/0) 0.87 eV and (0/−2) 0.30 eV below HSE06's conduction-band bottom. Not all of that study's levels are settled.", "At a charge of 0, its 3 nearest Ru (at first 2.67 to 2.69 Å away) move about 0.05 Å outwards, and its nearest As (at first 2.71 Å away) moves about 0.2 Å outwards. At a charge of −1, with one unpaired electron and 54% of the atoms' spin on one Ru, its 3 nearest Ru (at first 2.67 to 2.69 Å away) move about 0.05 Å outwards, and its nearest As (at first 2.71 Å away) moves about 0.15 Å outwards. At a charge of +1, with one unpaired electron and 54% of the atoms' spin on two Ru, its 3 nearest Ru (at first 2.67 to 2.69 Å away) move about 0.05 Å outwards, and its nearest As (at first 2.71 Å away) moves about 0.25 Å outwards. At a charge of −2, with two unpaired electrons and 51% of the atoms' spin on two Ru, its 3 nearest Ru (at first 2.67 to 2.69 Å away) move about 0.05 Å outwards, and its nearest As (at first 2.71 Å away) moves about 0.15 Å inwards. At a charge of +2, its 3 nearest Ru (at first 2.67 to 2.69 Å away) move about 0.1 Å outwards, and its nearest As (at first 2.71 Å away) moves about 0.3 Å outwards.", "At a charge of −3 a carrier has a wide orbital, which in so small a cell gains up to 0.11 eV too much by exchange with itself, so it may be bound that much less.", "This method has missed carriers that trap themselves on low-spin Co in its oxides, so it may miss one on Ru here, and a level near a band edge may in truth be deeper. That near the conduction-band bottom, and at so high a charge, (−2/−3) may not lie in the gap at all, given the error of the correction for the cell's size.", "The remaining notes are on the crystal's structure and ground state.", "Without spin–orbit coupling, a narrow gap in r²SCAN of a compound of Sb, Te, Hg or Tl can be too wide as well as too narrow."]}, "run_times": {"this_property": ["Our DFT code, r²SCAN DFPT permittivity and Born charges with their ground state (12 atoms, 96 k-points, further k-points of its own for the field's response): 57 s on 16 vCPUs (AMD EPYC).", "Our DFT code, RPA@r²SCAN dielectric matrix at one q-point with its ground state (12 atoms, 4 k-points, 998 empty bands, 150 eV screening cutoff): 47 s on 16 vCPUs (Intel Xeon).", "Our DFT code, DD-RSH-CAM single point (12 atoms, 72 k-points): 2.7 min on 16 vCPUs (Intel Xeon).", "Our DFT code, DD-RSH-CAM's screened stand-in single point with band energies (12 atoms, 72 k-points, bands at 6 k-points): 5.0 min on 16 vCPUs (Intel Xeon).", "Our DFT code, r²SCAN single point (12 atoms, 40 k-points): 11 s on 4 vCPUs (Intel Xeon 6975P-C).", "Our DFT code, HSE06 single point with band energies (12 atoms, 72 k-points, bands at 6 k-points): 6.1 min on 16 vCPUs (Intel Xeon).", "Our DFT code, r²SCAN single point with band energies (12 atoms, 80 k-points, bands at 4 k-points): 11 s on 4 vCPUs (Intel Xeon).", "Our DFT code, r²SCAN DFPT Γ-point phonons, permittivity and Born charges with their ground state (12 atoms, 96 k-points, further k-points of its own for the field's response): 6 s on one H100 GPU.", "pydefect, finite-size charge corrections, 31 runs: 2 to 3 s each on 4 vCPUs, summing to 70 s.", "Our DFT code, DD-RSH-CAM single point of the perfect supercell for the step to the valence-band top (48 atoms, 1 k-point): 31 s on 16 vCPUs (Intel Xeon).", "Our DFT code, DD-RSH-CAM single point with band edges for the step to the valence-band top (12 atoms, 100 k-points): 34 s on 16 vCPUs (Intel Xeon).", "Its runs, timed or not, include those on the perfect crystal, and the semilocal search for the defect's structures."]}}